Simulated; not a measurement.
{"formula": "Ra2ScO3F", "space_group": "I4mm", "property": "lattice thermal conductivity", "of": {"temperature_K": 300}, "method": {"name": "the phonons' Boltzmann equation with three-phonon, four-phonon and isotope scattering, and wave-like tunnelling between branches, on forces from r²SCAN", "program": "The DFT code, phono3py 4.13 and FourPhonon 1.3, with our own scripts for the force constants", "known_error": "In our test of r²SCAN near 300 K on 44 crystals that are bonded in three dimensions, it lay typically 13% above single crystals' measured values and 50% above polycrystals', and one in ten was off by a factor of 2."}, "notes": ["The crystal is taken as perfectly ordered, and any mixing of its elements on one kind of site, as in a solid solution, would usually lower the conductivity, and greatly if their masses differ widely.", "The conductivity is a mean over directions, for the perfect lattice as it is at 0 K, whether or not that survives to this temperature.", "The force constants were fitted to the forces in 148 randomly displaced supercells, with Born charges found by perturbation theory with r²SCAN.", "The strongest bonds set the cubic forces' share, which says little of a loosely held atom.", "The carriers' medians are weighted by the heat that each mode carries, and that of the free path needn't be the product of the other two. These medians follow whichever modes still carry the heat, so more scattering can raise them.", "Branches are counted from the lowest at each wavevector.", "The phonons' mesh has 1,690 wavevectors, and a listed mode's share of the heat is that of all its equivalent wavevectors together. The modes nearest Γ also stand for the longer waves that the mesh misses, so their shares, and those of the lowest frequencies, depend on the mesh.", "Tunnelling between branches is in the conductivity, and is left out of the shares of the heat and of the medians.", "An element's sites are numbered in the order in which the structure lists them.", "Ra is taken as one isotope, and the defects that radioactive decay leaves in a real crystal, which lower its conductivity, are left out.", "Wavevectors q are in the reciprocal axes of the conventional cell.", "The vibrations are calculated without spin–orbit coupling, which can shift them with such heavy atoms.", "The remaining notes are on the crystal's structure and ground state.", "Nearly all the compounds of Ra from which the hull is built are copies of like elements' compounds, so a missing competing phase is likelier than usual.", "The gap in r²SCAN is typically 20 to 30% too narrow, by our tests."], "values": {"conductivity_W_per_m_K": 4.4, "conductivity_by_axis_W_per_m_K": {"a": 5.2, "b": 5.2, "c": 2.8}, "isotopically_pure_conductivity_W_per_m_K": 4.4, "conductivity_in_100_nm_grains_W_per_m_K": 2.8, "conductivity_by_axis_within_one_100_nm_grain_W_per_m_K": {"a": 3.5, "b": 3.5, "c": 1.4}, "frequency_below_which_heat_is_carried_in_100_nm_grains_cm-1": {"50%": 59, "90%": 329}, "percent_of_heat_by_the_lowest_three_branches_in_100_nm_grains": 58, "lattice_thermal_diffusivity_mm2_per_s": 2.1, "isochoric_heat_capacity_MJ_per_m3_K": 2.05, "heat_carriers": {"median_free_path_nm": 43, "median_speed_km_per_s": 2.1, "median_lifetime_ps": 17, "percent_of_heat_capacity_that_carries_half_the_heat": 0.89}, "frequency_below_which_heat_is_carried_cm-1": {"50%": 41, "90%": 302}, "percent_of_heat_by_frequency_cm-1": {"0 to 50": 59, "50 to 100": 21, "100 to 150": 1, "150 to 200": 2, "200 to 250": 2, "250 to 300": 4, "300 to 350": 6, "over 350": 5}, "percent_of_heat_by_branch": {"1": 28, "2": 24, "3": 22, "4": 2, "5": 5, "6": 2, "7 to 21": 18}, "modes_that_carry_the_most_heat": [{"branch": 3, "at": "q = (1/13, 0, 1/5)", "equivalent_wavevectors": 8, "frequency_cm-1": 31, "speed_km_per_s": 4.0, "lifetime_ps": 53, "percent_of_heat": 5.1}, {"branch": 3, "at": "q = (1/13, 0, 0)", "equivalent_wavevectors": 4, "frequency_cm-1": 27, "speed_km_per_s": 4.3, "lifetime_ps": 71, "percent_of_heat": 5.1}, {"branch": 1, "at": "q = (1/13, 0, 0)", "equivalent_wavevectors": 4, "frequency_cm-1": 12, "speed_km_per_s": 2.0, "lifetime_ps": 260, "percent_of_heat": 4.0}, {"branch": 1, "at": "q = (0, 0, 1/5)", "equivalent_wavevectors": 2, "frequency_cm-1": 9, "speed_km_per_s": 1.9, "lifetime_ps": 590, "percent_of_heat": 2.8}, {"branch": 2, "at": "q = (0, 0, 1/5)", "equivalent_wavevectors": 2, "frequency_cm-1": 9, "speed_km_per_s": 1.9, "lifetime_ps": 590, "percent_of_heat": 2.8}, {"branch": 2, "at": "q = (1/13, 1/13, 1/5)", "equivalent_wavevectors": 8, "frequency_cm-1": 22, "speed_km_per_s": 2.2, "lifetime_ps": 76, "percent_of_heat": 2.0}, {"branch": 3, "at": "q = (1/13, 1/13, 1/5)", "equivalent_wavevectors": 8, "frequency_cm-1": 43, "speed_km_per_s": 4.0, "lifetime_ps": 21, "percent_of_heat": 1.9}, {"branch": 2, "at": "q = (1/13, 0, 1/5)", "equivalent_wavevectors": 8, "frequency_cm-1": 20, "speed_km_per_s": 2.6, "lifetime_ps": 45, "percent_of_heat": 1.9}], "heat_capacity_weighted_anharmonic_linewidth_percent_of_frequency": 2.8, "cubic_forces_at_classical_thermal_displacements_percent_of_harmonic": 15, "four_phonon_percent_of_heat_carrying_phonons_scattering": 9, "tunnelling_percent_of_conductivity": 5}, "structure": {"cell": {"a": 4.2, "c": 14.019}, "sites": [["Ra", "2a", 0, 0, 0], ["Ra", "2a", 0, 0, 0.2754], ["Sc", "2a", 0, 0, 0.6268], ["O", "2a", 0, 0, 0.4834], ["O", "4b", 0, 0.5, 0.1454], ["F", "2a", 0, 0, 0.8005]], "relaxed_in": "r²SCAN", "starting_structure": "a calculated one, made by putting other elements into a structure from the Materials Project or the Crystallography Open Database, with its cell estimated from like compounds, by learned potentials and a fit to DFT's volumes"}, "ground_state": {"method": "r²SCAN", "program": "dft", "energy_above_hull_meV_per_atom": 0, "magnetic_order": "none"}, "notes_on_the_results": {"notes": ["The conductivity would be 10% higher without four-phonon scattering, and unchanged in the relaxation-time approximation.", "Our own correction for the longest sound waves, which phono3py's mesh samples poorly, gives 12% of the conductivity.", "The grains' walls are taken to scatter every phonon. The conductivity in grains includes 0.21 W/(m K) of tunnelling, which was calculated again with the walls' scattering added to the modes' widths. The values by axis within one grain include tunnelling.", "Tunnelling isn't calculated again for the mean values without four-phonon scattering and with one isotope of each element, but is held at 0.21 W/(m K).", "By the fitted force constants, the lowest optical mode at Γ is 68 cm⁻¹, moving the atoms mostly perpendicular to c, with 99% of its kinetic energy on Ra (53% on Ra1 and 46% on Ra2); and the lowest mode of the waves that double the cell, at the zone-boundary point q = (0, 0, 1), is 33 cm⁻¹, moving the atoms mostly perpendicular to c, with 80% of its kinetic energy on Ra (45% on Ra1 and 34% on Ra2). Under 40 cm⁻¹ the fit can be off by tens of cm⁻¹, and can hide a weak instability. A mode can be low because its atoms are heavy, so these shares needn't show which atom is held most loosely.", "A separate calculation of its harmonic spectrum, by frozen waves, found no imaginary mode at its own wavevectors."]}, "run_times": {"this_property": ["Drawing of randomly displaced supercells: 1 s on 4 vCPUs (Intel Xeon).", "r²SCAN single point, 152 runs: from 23 s (21 atoms, 2×2×2 k-mesh) to 2.2 min (35 atoms, 2×2×2 k-mesh) on 4 vCPUs (Intel Xeon), summing to 2.3 h.", "r²SCAN DFPT permittivity and Born charges with their ground state (7 atoms, 72 k-points, 72-point k-mesh for the field's response in a reduced basis, 256-point k-mesh for the sum of the electric susceptibility): 3.5 min on 4 vCPUs (Intel Xeon).", "phono3py and FourPhonon, phonon Boltzmann transport with three-phonon scattering and randomly sampled four-phonon processes, after a fit of force constants to given forces (7 atoms, 1,690 three-phonon q-points): 5.1 min on 16 vCPUs (Intel Xeon).", "Together these used 11 vCPU-hours."]}}